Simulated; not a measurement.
{"material": "amorphous SiO₂/largely crystalline HfO₂ with an oxide layer of 50% Ba and 50% Li", "family": "dipole layers between amorphous silica and largely crystalline hafnia", "design": {"dopant": "Li", "codopant": "Ba", "share": 50}, "added_cations_1e14_per_cm2": {"Ba": 3.63, "Li": 3.63}, "method": "Learned potentials made this structure. NEP89 quenched the two films, and PET-MAD relaxed them, and then, with every mass set to 25 u, melted the middle of the stack at 5000 K, held it at 3200 K for 4.5 ps, cooled it to 1400 K in 9 ps and then to 100 K, and relaxed it. r²SCAN at 500 eV (PAW, Γ point, dipole correction) then relaxed it for up to 12 steps, towards 0.12 eV/Å. Atoms tagged 0 stayed where the potentials put them, and those tagged 2 moved as one body. The undoped stacks' and crystalline oxides' values were calculated beforehand in the DFT code, with the same PAW files. A threshold shift is the vacuum step of a blank, which is the same stack with a layer of HfO₂, less this stack's.", "check_against_measurements": "This method missed its check: for six elements, differences between mean shifts were 0.32 V off, where 0.25 was allowed and predicting no change gives 0.44. That supports a large change's direction, and not its size. The other quantities are unchecked. No measured shift was compared for Ba. No measured shift was compared for Li.", "limits": "There is no silicon channel, gate metal or fixed charge, and the layer was put at the interface by hand. The potentials have no explicit long-range electrostatics. PET-MAD's energies favour large dipoles more than r²SCAN's do, so it probably exaggerates differences between layers. The slab's free faces can set its gap. The melt's height is fixed by an assumed volume for each oxide, which the added thickness mostly repeats.", "note": "This is one small glass. Its step scatters from glass to glass by 0.6 to 1.2 V, depending on the layer, so only the mean of many is a prediction. A state's shares are as the DFT code divides it among the atoms, and another division would give other shares.", "zero_of_the_shifts": "The blank only adds HfO₂ to HfO₂, which should shift nothing, yet its vacuum step lies 0.26 ± 0.05 V from that of the stack with no layer, for an unknown cause. So the zero of these shifts is unsure by about that much, and those from the blank were mostly more negative than the measured ones.", "threshold_shift_of_all_cells_V": {"mean": -1.158, "standard_error": 0.077, "cells": 126, "mean_from_the_stack_with_no_layer": -0.893}, "r2SCAN": {"vacuum_step_hafnia_less_silica_eV": 0.97, "slab_gap_eV": 3.333, "highest_filled_state_shares": {"O": 0.95, "Si": 0.0, "Hf": 0.05, "Ba": 0.0, "Li": 0.0}, "lowest_empty_state_shares": {"O": 0.67, "Si": 0.24, "Hf": 0.0, "Ba": 0.01, "Li": 0.08}, "threshold_shift_V": -2.659, "largest_force_left_eV_per_angstrom": 0.114, "dopants": {"Ba": {"effective_coordination_number": 5.94, "oxygen_bond_angstrom": 2.757, "share_of_its_oxygens_on_Si": 0.61, "share_of_its_oxygens_on_Hf": 0.56}, "Li": {"effective_coordination_number": 3.01, "oxygen_bond_angstrom": 1.989, "share_of_its_oxygens_on_Si": 0.54, "share_of_its_oxygens_on_Hf": 0.46}}, "Si_O_Si_bridges": 41, "oxygens_on_one_Si": 14, "O_O_bonds": 0}, "structure_from_the_learned_potentials": {"cell_angstrom": [10.5, 10.5, 29.0], "elements": "O O O O O O O O O Si O O Si Si O Si Si Si O O O O O O O Si O O O O O Si O O O O O O O O O O Si Si Si O Si O O O Si O O O Si Si O O Si Si Si O Si O Si Si O O Si O Si Si O Hf O O O O O O O Hf Hf O O O Hf Hf O Hf O O O Hf Hf O Hf O O O Hf O O O O O O Hf O O O O Hf O O Hf O Hf Hf O O O O Hf O Hf O O O O O Hf O Hf Hf O Hf Hf O Hf O Hf O O Ba Ba O Li O O Li Li O Ba O Li Ba O", "tags": "10010001001010111010110111011000110111100011001000000010111011111011000022212112122111212112221111111212121121222111112212211211122222122122212211111111111111", "positions_angstrom": [[2.4, 2.599, 10.388], [7.977, 2.748, 7.064], [0.426, 9.484, 7.646], [2.572, 9.567, 11.735], [2.584, 2.646, 5.936], [4.185, 0.449, 6.398], [9.515, 9.741, 5.46], [1.537, 5.678, 10.014], [2.039, 4.202, 7.963], [7.746, 1.691, 8.26], [0.122, 9.712, 12.526], [6.371, 1.012, 7.803], [3.284, 1.882, 9.242], [0.568, 9.525, 6.02], [6.54, 1.771, 12.364], [5.104, 4.325, 9.554], [1.441, 5.784, 11.624], [9.56, 9.828, 8.434], [6.387, 10.261, 10.555], [1.297, 8.131, 5.522], [8.52, 6.147, 10.312], [4.014, 0.573, 9.871], [8.597, 4.931, 5.822], [8.597, 8.21, 11.915], [7.532, 2.085, 9.828], [2.414, 2.771, 12.028], [0.085, 3.268, 6.434], [7.916, 5.908, 12.936], [4.957, 4.373, 11.098], [8.351, 9.051, 7.679], [9.152, 0.88, 8.264], [5.559, 10.349, 7.056], [6.303, 2.286, 15.706], [10.471, 6.29, 12.06], [2.138, 6.81, 7.698], [2.599, 6.863, 12.016], [9.867, 9.392, 9.945], [8.941, 1.675, 15.282], [3.592, 2.539, 13.015], [9.245, 4.48, 8.406], [2.243, 1.184, 8.089], [7.773, 6.522, 7.774], [8.837, 6.567, 11.863], [3.516, 8.234, 12.006], [9.147, 3.828, 6.898], [1.614, 5.299, 5.64], [7.876, 2.816, 15.846], [8.038, 7.598, 5.437], [1.598, 0.23, 5.687], [6.657, 4.666, 9.033], [1.607, 3.85, 6.444], [4.051, 5.562, 8.956], [10.165, 6.702, 6.802], [6.602, 9.758, 5.916], [7.185, 1.105, 11.116], [1.216, 6.734, 6.363], [1.251, 1.516, 12.303], [1.9, 0.126, 18.071], [4.992, 9.811, 9.873], [2.69, 1.112, 6.519], [4.774, 5.053, 17.381], [4.415, 8.277, 13.302], [9.404, 9.511, 11.502], [4.43, 8.418, 10.552], [1.574, 10.408, 12.704], [8.066, 5.465, 8.954], [4.459, 2.956, 8.818], [8.682, 0.487, 11.518], [8.619, 6.443, 6.401], [5.19, 9.317, 8.288], [2.451, 5.576, 8.711], [8.099, 9.102, 6.067], [5.55, 3.976, 21.746], [4.08, 7.476, 23.133], [2.784, 2.229, 23.508], [1.704, 7.68, 17.752], [5.226, 9.226, 23.559], [7.162, 5.861, 19.941], [1.337, 5.71, 19.809], [8.079, 3.977, 21.556], [1.224, 3.853, 17.66], [6.666, 5.726, 22.037], [1.416, 2.229, 22.033], [2.23, 1.601, 16.031], [9.287, 9.306, 19.816], [7.575, 9.365, 15.223], [1.417, 9.228, 22.031], [0.432, 6.08, 17.612], [10.478, 2.226, 23.56], [5.493, 9.399, 17.942], [6.724, 7.856, 17.761], [2.785, 9.231, 23.506], [2.783, 5.732, 23.507], [4.08, 0.476, 23.136], [0.416, 3.767, 19.527], [8.008, 2.832, 17.482], [7.816, 4.038, 19.311], [9.541, 7.558, 17.998], [4.381, 1.034, 18.229], [6.723, 2.224, 19.741], [2.879, 7.328, 19.422], [2.83, 7.478, 21.549], [1.696, 2.277, 19.798], [5.225, 5.725, 23.558], [4.164, 8.801, 19.236], [8.034, 5.729, 23.512], [9.336, 2.524, 19.753], [5.864, 2.285, 17.745], [0.3, 3.978, 21.747], [6.791, 9.393, 19.855], [0.301, 7.478, 21.746], [10.478, 9.228, 23.559], [9.331, 7.477, 23.139], [4.162, 9.337, 16.306], [7.011, 0.37, 17.675], [7.946, 7.711, 19.378], [9.458, 4.99, 18.648], [2.229, 10.106, 16.131], [4.079, 3.975, 23.137], [8.08, 0.478, 21.554], [1.573, 8.96, 19.986], [8.036, 2.23, 23.513], [8.081, 7.476, 21.554], [2.583, 2.147, 17.914], [0.094, 5.845, 15.783], [6.667, 2.228, 22.038], [4.085, 3.49, 17.352], [4.996, 5.731, 15.939], [3.974, 5.964, 18.445], [2.83, 0.478, 21.55], [5.552, 0.478, 21.746], [9.332, 0.476, 23.137], [0.301, 0.478, 21.742], [1.415, 5.729, 22.033], [0.313, 9.262, 18.466], [5.226, 2.227, 23.563], [6.668, 9.227, 22.036], [8.265, 0.628, 19.446], [5.554, 7.477, 21.745], [9.33, 3.977, 23.14], [8.035, 9.23, 23.511], [8.882, 10.406, 16.146], [2.827, 3.978, 21.552], [10.477, 5.728, 23.561], [7.984, 6.708, 15.502], [0.511, 3.535, 14.952], [2.206, 10.25, 14.138], [4.392, 7.469, 15.194], [9.628, 0.409, 17.988], [6.178, 4.4, 18.015], [10.23, 1.67, 11.078], [3.064, 10.349, 19.719], [1.629, 4.253, 12.268], [5.804, 4.166, 13.404], [0.232, 9.515, 16.166], [4.764, 7.346, 8.88], [5.366, 0.166, 14.086], [8.203, 4.145, 15.08]]}, "structure_after_r2SCAN": {"cell_angstrom": [10.5, 10.5, 29.0], "elements": "O O O O O O O O O Si O O Si Si O Si Si Si O O O O O O O Si O O O O O Si O O O O O O O O O O Si Si Si O Si O O O Si O O O Si Si O O Si Si Si O Si O Si Si O O Si O Si Si O Hf O O O O O O O Hf Hf O O O Hf Hf O Hf O O O Hf Hf O Hf O O O Hf O O O O O O Hf O O O O Hf O O Hf O Hf Hf O O O O Hf O Hf O O O O O Hf O Hf Hf O Hf Hf O Hf O Hf O O Ba Ba O Li O O Li Li O Ba O Li Ba O", "tags": "10010001001010111010110111011000110111100011001000000010111011111011000022212112122111212112221111111212121121222111112212211211122222122122212211111111111111", "positions_angstrom": [[2.411, 2.634, 10.392], [7.977, 2.748, 7.064], [0.426, 9.484, 7.646], [2.547, 9.666, 11.759], [2.584, 2.646, 5.936], [4.185, 0.449, 6.398], [9.515, 9.741, 5.46], [1.54, 5.695, 10.011], [2.039, 4.202, 7.963], [7.746, 1.691, 8.26], [0.094, 9.782, 12.497], [6.371, 1.012, 7.803], [3.27, 1.905, 9.247], [0.568, 9.525, 6.02], [6.491, 1.845, 12.345], [5.098, 4.319, 9.542], [1.432, 5.824, 11.621], [9.56, 9.828, 8.434], [6.348, 10.27, 10.553], [1.297, 8.131, 5.522], [8.525, 6.167, 10.292], [3.996, 0.591, 9.856], [8.597, 4.931, 5.822], [8.594, 8.218, 11.924], [7.509, 2.082, 9.822], [2.394, 2.808, 12.033], [0.085, 3.268, 6.434], [7.864, 5.908, 12.889], [4.927, 4.379, 11.078], [8.351, 9.051, 7.679], [9.152, 0.88, 8.264], [5.559, 10.349, 7.056], [6.001, 2.603, 15.732], [10.443, 6.276, 12.051], [2.138, 6.81, 7.698], [2.545, 6.946, 12.006], [9.82, 9.384, 9.944], [8.629, 1.982, 15.339], [3.596, 2.515, 12.973], [9.245, 4.48, 8.406], [2.243, 1.184, 8.089], [7.773, 6.522, 7.774], [8.812, 6.579, 11.857], [3.465, 8.316, 12.028], [9.147, 3.828, 6.898], [1.614, 5.299, 5.64], [7.568, 3.12, 15.916], [8.038, 7.598, 5.437], [1.598, 0.23, 5.687], [6.657, 4.666, 9.033], [1.607, 3.85, 6.444], [4.051, 5.562, 8.956], [10.165, 6.702, 6.802], [6.602, 9.758, 5.916], [7.118, 1.123, 11.124], [1.216, 6.734, 6.363], [1.201, 1.597, 12.318], [1.578, 0.462, 18.098], [4.96, 9.826, 9.87], [2.69, 1.112, 6.519], [4.438, 5.371, 17.419], [4.361, 8.372, 13.319], [9.368, 9.535, 11.5], [4.368, 8.453, 10.555], [1.529, 10.493, 12.723], [8.066, 5.465, 8.954], [4.452, 2.961, 8.79], [8.602, 0.485, 11.543], [8.619, 6.443, 6.401], [5.19, 9.317, 8.288], [2.451, 5.576, 8.711], [8.099, 9.102, 6.067], [5.206, 4.333, 21.783], [3.737, 7.834, 23.17], [2.441, 2.587, 23.545], [1.368, 8.039, 17.773], [4.883, 9.583, 23.596], [6.824, 6.218, 19.97], [0.998, 6.069, 19.82], [7.736, 4.335, 21.593], [0.871, 4.168, 17.667], [6.323, 6.083, 22.074], [1.072, 2.586, 22.07], [1.89, 1.886, 16.022], [8.943, 9.655, 19.856], [7.302, 9.664, 15.202], [1.074, 9.585, 22.068], [0.079, 6.442, 17.668], [10.134, 2.583, 23.597], [5.156, 9.741, 18.01], [6.392, 8.207, 17.782], [2.442, 9.588, 23.543], [2.44, 6.089, 23.544], [3.736, 0.833, 23.173], [0.09, 4.104, 19.561], [7.678, 3.17, 17.539], [7.476, 4.388, 19.367], [9.194, 7.91, 18.038], [4.049, 1.366, 18.262], [6.386, 2.558, 19.766], [2.534, 7.673, 19.462], [2.486, 7.835, 21.586], [1.382, 2.63, 19.806], [4.881, 6.083, 23.596], [3.823, 9.135, 19.288], [7.691, 6.086, 23.55], [9.005, 2.871, 19.804], [5.526, 2.617, 17.787], [-0.044, 4.336, 21.784], [6.444, 9.744, 19.884], [-0.043, 7.836, 21.783], [10.135, 9.585, 23.596], [8.987, 7.835, 23.176], [3.863, 9.629, 16.361], [6.701, 0.701, 17.684], [7.596, 8.064, 19.416], [9.122, 5.33, 18.697], [1.903, 10.389, 16.188], [3.735, 4.333, 23.174], [7.737, 0.835, 21.591], [1.231, 9.308, 20.018], [7.693, 2.587, 23.551], [7.738, 7.834, 21.592], [2.232, 2.471, 17.919], [-0.264, 6.204, 15.835], [6.324, 2.585, 22.076], [3.741, 3.818, 17.362], [4.708, 6.03, 15.977], [3.615, 6.301, 18.449], [2.486, 0.835, 21.587], [5.208, 0.835, 21.784], [8.989, 0.834, 23.174], [-0.042, 0.835, 21.78], [1.072, 6.087, 22.07], [-0.028, 9.608, 18.517], [4.883, 2.584, 23.6], [6.324, 9.585, 22.073], [7.941, 0.987, 19.493], [5.21, 7.834, 21.783], [8.986, 4.334, 23.177], [7.692, 9.587, 23.549], [8.527, 10.722, 16.216], [2.484, 4.335, 21.589], [10.134, 6.085, 23.598], [7.645, 7.035, 15.514], [0.149, 3.898, 15.039], [2.103, 10.352, 14.176], [4.133, 7.76, 15.296], [9.315, 0.769, 18.04], [5.823, 4.72, 18.084], [9.977, 1.822, 11.542], [2.733, 10.704, 19.768], [1.666, 4.312, 12.272], [5.686, 4.323, 13.426], [-0.1, 9.869, 16.189], [4.781, 7.337, 8.965], [5.09, 0.406, 14.136], [7.906, 4.443, 15.14]]}, "run_times": ["melt and quench of 2 cells with the learned potential PET-MAD, 64 runs (158 atoms): 1,966 to 4,964 s each on 4 vCPUs (AMD EPYC, Intel Xeon).", "r²SCAN relaxation, 126 runs (158 atoms): 101 to 1,729 s each on 16 vCPUs (AMD EPYC, Intel Xeon).", "HSE06 single point, 4 runs (158 atoms): 410 to 620 s each on 16 vCPUs (AMD EPYC)."]}